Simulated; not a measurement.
{"formula": "AgAlP2S6", "space_group": "C2", "property": "electronic permittivity and Born charges", "method": {"name": "HSE06 perturbation theory, with the ions held, on the structure from r²SCAN+rVV10", "program": "dft", "known_error": "In our tests of HSE06 on 19 crystals without moments, the electronic permittivity was typically 2% from the measured one, and at worst 35% too low."}, "notes": ["The indices and the reflectance, at normal incidence, hold well below the gap and above the vibrations, and the polarisability is by Clausius and Mossotti's relation. A single permittivity is a mean over directions, and the single index and the reflectance follow from the mean electronic permittivity. The principal indices are listed lowest first, and the birefringence is their spread.", "Tensors have x along a and y in the plane of a and b, and a Born tensor is that of the atom at its site's listed position, with a row for each direction of the field. An element's sites are numbered in the structure's order.", "The structure's stability wasn't tested in HSE06.", "The remaining notes are on the crystal's structure and ground state.", "r²SCAN+rVV10 puts Cu's and Ag's filled d levels too high, so such a compound's gap is typically 0.6 to 1.1 eV too narrow, and can close."], "structure": {"cell": {"a": 6.016, "b": 10.429, "c": 6.762, "beta": 106.75}, "sites": [["Ag", "2a", 0, 0, 0], ["Al", "2a", 0, 0.666, 0], ["P", "4c", 0.0554, 0.3334, 0.1697], ["S", "4c", 0.2134, 0.506, 0.2516], ["S", "4c", 0.2265, 0.6803, 0.7514], ["S", "4c", 0.2549, 0.8131, 0.249]], "relaxed_in": "r²SCAN+rVV10", "starting_structure": "a calculated one, made by putting other elements into a structure from the Materials Project or the Crystallography Open Database and relaxing it with the learned potential PET-OMat"}, "values": {"electronic_permittivity": 5.71, "refractive_index": 2.39, "principal_refractive_indices": [2.032, 2.546, 2.553], "birefringence": 0.521, "reflectance_below_the_gap": 0.168, "electronic_polarisability_Å3_per_formula_unit": 29.6, "electronic_permittivity_tensor": [[6.48, 0, -0.03], [0, 6.52, 0], [-0.03, 0, 4.13]], "born_charges_e": [{"site": "Ag", "mean": 1.22, "tensor": [[1.44, 0, -0.01], [0, 1.44, 0], [0.01, 0, 0.77]]}, {"site": "Al", "mean": 3.1, "tensor": [[3.71, 0, -0.02], [0, 3.72, 0], [0, 0, 1.86]]}, {"site": "P", "mean": 2.12, "tensor": [[2.78, -0.35, -0.04], [0.32, 2.79, 0], [-0.04, -0.05, 0.81]]}, {"site": "S1", "mean": -1.42, "tensor": [[-1.43, -0.2, -0.05], [-0.17, -2.17, 0.23], [-0.02, 0.05, -0.67]]}, {"site": "S2", "mean": -1.42, "tensor": [[-1.82, -0.41, 0.25], [-0.42, -1.76, 0.06], [0.07, -0.01, -0.67]]}, {"site": "S3", "mean": -1.45, "tensor": [[-2.1, -0.23, -0.14], [-0.2, -1.45, -0.18], [-0.02, -0.08, -0.78]]}]}, "ground_state": {"method": "r²SCAN+rVV10", "program": "dft", "energy_above_hull_meV_per_atom": 0, "magnetic_order": "none"}, "notes_on_the_results": {"notes": ["Light that passes straight through the layers has indices of 2.546 and 2.553, which differ by 0.008."]}, "run_times": {"this_property": ["HSE06 single point (10 atoms, 3×3×3 k-mesh): 14 s on 16 vCPUs (AMD EPYC).", "HSE06 DFPT permittivity and Born charges with their ground state (10 atoms, 3×3×3 k-mesh, further k-points of its own for the field's response): 41 s on 16 vCPUs (AMD EPYC).", "Together these used 15 vCPU-minutes."]}}